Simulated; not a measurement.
{"formula": "Rb2Na3IO6", "space_group": "C2/m", "property": "orbital make-up of the electronic states", "method": {"name": "r²SCAN, with Löwdin's projections of the states", "program": "our DFT code", "known_error": "In our tests on 61 crystals, our DFT code and VASP agreed within 0.05 eV on a centre and 1 point on a share nine times in ten, but another choice of orbitals often changes a share by 10 to 60% of itself, and typically moves a centre by 0.1 eV, or by 0.3 for an early metal's d and 0.7 for a metal's p."}, "notes": ["Our DFT code projects the states on free atoms' orbitals, made orthogonal by Löwdin's method, and our own script averages over energy, so counts and shares are approximate.", "A shell's centre is the mean energy of the middle 80% of its filled states, over all its element's atoms, and its marks are the means around their 10% and 90% points. Its count includes its share of the bonds, so a formally empty shell has one too.", "What a shell has below the lowest energy that is counted, as in the 2s bands of N, O and F, is left out, so its count can be short.", "Energies are from the valence-band top, and states are counted down to −12 eV, or −17 for Rb 4p. A shell may have gaps between its marks, so its centre is a mean and needn't be a level. Weight in a distant band can pull a mark far out, and the centre too.", "The shares of the highest filled and the lowest empty state are means over any states that are degenerate with them. Those within 0.3 eV can differ, since a flatter band nearby can outweigh that state.", "These states are calculated without spin–orbit coupling, which would split I 5p and Rb 4p.", "The remaining notes are on the crystal's structure and ground state.", "The gap in r²SCAN is typically 20 to 30% too narrow, by our tests."], "caution": "Some of these results are doubtful; see the notes after them.", "structure": {"cell": {"a": 5.898, "b": 10.396, "c": 6.608, "beta": 116.86}, "sites": [["Rb", "4g", 0, 0.3219, 0], ["Na", "2a", 0, 0, 0], ["Na", "4h", 0, 0.1654, 0.5], ["I", "2d", 0, 0.5, 0.5], ["O", "4i", 0.3087, 0, 0.664], ["O", "8j", 0.2209, 0.3701, 0.6966]], "relaxed_in": "r²SCAN", "starting_structure": "a calculated one, made by putting other elements into a structure from the Materials Project or the Crystallography Open Database and relaxing it with the learned potential PET-OMat"}, "values": {"filled_shells": {"Rb 4p": {"electrons_per_atom": 5.9, "centre_eV": -9.73, "lower_mark_eV": -10.5, "upper_mark_eV": -9.1}, "I 5p": {"electrons_per_atom": 1.5, "centre_eV": -5.34, "lower_mark_eV": -5.5, "upper_mark_eV": -5.2}, "O 2p": {"electrons_per_atom": 5.1, "centre_eV": -1.69, "lower_mark_eV": -4.9, "upper_mark_eV": -0.2}}, "shares_within_0.3_eV_of_the_valence_band_top_percent": {"O 2p": 98, "the rest": 2}, "shares_within_0.3_eV_of_the_conduction_band_bottom_percent": {"O 2p": 33, "the rest": 67}, "shares_of_the_highest_filled_state_percent": {"O 2p": 98, "the rest": 2}, "shares_of_the_lowest_empty_state_percent": {"O 2p": 29, "the rest": 71}}, "ground_state": {"method": "r²SCAN", "program": "our DFT code", "energy_above_hull_meV_per_atom": 22, "magnetic_order": "none"}, "notes_on_the_results": {"notes": ["The highest energy at which Rb 4p holds most of the states is −8.94 eV, and the next band begins 3.45 eV above that.", "The rest of the states lies in shells that aren't named, such as most elements' outer s, or in no orbital, as between the atoms. At the conduction-band bottom it is so large that the named shells are a poor description. Most metals' empty p shells aren't projected on, so their neighbours' counts and shares take in part of that weight."]}, "run_times": {"this_property": ["Our DFT code, r²SCAN single point with density of states (12 atoms, 180 k-points, 1,440-point k-mesh for the density of states): 34 s on 16 vCPUs (Intel Xeon)."]}}